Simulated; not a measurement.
{"formula": "TiAuGa", "space_group": "P6_3/mmc", "property": "plasma frequency and Fermi velocity", "method": {"name": "r²SCAN", "program": "The DFT code and BoltzTraP2 26.3.1", "known_error": "In our tests on 28 metals, its plasma frequencies missed the measured ones by 13% in the median and were mostly too high, most of all in the magnets Fe and FeSn, at 1.7 and 2.6 times the measured."}, "notes": ["BoltzTraP2 interpolated the bands from 1221 irreducible k-points. The sums over the Fermi surface are at 300 K, without spin–orbit coupling, averaged over magnetic domains. The plasma frequency is Drude's, unscreened. All electrons are taken to have one mean free path λ, which isn't calculated. Correlations that make electrons heavier are left out.", "These are the figures of the magnetic order that is given, and can change much with that order.", "The remaining notes are on the crystal's structure and ground state.", "r²SCAN can give a metal moments that are too large, or that the real one lacks, and can choose the wrong order."], "caution": "The crystal's structure or ground state is in some doubt; see the notes after the results.", "structure": {"cell": {"a": 4.385, "c": 5.915}, "sites": [["Ti", "2a", 0, 0, 0], ["Au", "2c", "1/3", "2/3", 0.25], ["Ga", "2d", "1/3", "2/3", 0.75]], "relaxed_in": "r²SCAN", "starting_structure": "a calculated one, made by putting other elements into a structure from the Materials Project or the Crystallography Open Database and relaxing it with the learned potential PET-OMat"}, "values": {"plasma_frequency_eV": 3.0, "rms_fermi_velocity_1e5_m_per_s": 3.21, "resistivity_times_mean_free_path_1e-16_ohm_m2": 19.6, "lowest_plasma_frequency_eV": 2.49, "highest_plasma_frequency_eV": 3.82, "resistivity_times_mean_free_path_along_best_axis_1e-16_ohm_m2": 13.0, "resistivity_times_mean_free_path_along_worst_axis_1e-16_ohm_m2": 26.4}, "ground_state": {"method": "r²SCAN", "program": "dft", "energy_above_hull_meV_per_atom": 9, "magnetic_order": "antiferromagnetic"}, "notes_on_the_results": {"notes": ["The plasma frequency is 2.49 eV in the ab plane and 3.82 along c, with a root mean square of 3.00. On their own k-mesh, these sums have 0.55 states per eV and atom at the Fermi level.", "The resistivity times λ is 26.4 × 10⁻¹⁶ Ω m² in the ab plane and 13.0 along c, with a harmonic mean of 19.6.", "The remaining notes are on the crystal's structure and ground state.", "The crystal lies 9 meV per atom above another structure of this formula, one from our own calculations in space group P6_3mc.", "A non-collinear magnetic order, of which none was calculated, is likely to be lower.", "In its magnetic order, a distortion strains the crystal by up to 0.3%, which is averaged out in the structure that is given."]}, "run_times": {"this_property": ["r²SCAN single point with band energies, 8 runs (12 atoms, 648 k-points, spin-polarised): from 30 s (bands at 80 k-points) to 53 s (bands at 611 k-points) on 16 vCPUs (AMD EPYC), summing to 5.5 min.", "BoltzTraP2, band interpolation and Boltzmann transport, 4 runs (12 atoms, 16 bands): from 4 s (80 irreducible k-points) to 14 s (1,221 irreducible k-points) on 4 vCPUs (AMD EPYC), summing to 29 s.", "Together these used 90 vCPU-minutes."]}}